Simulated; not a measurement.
{"material": "amorphous Ti₅₆Ba₂₅Nb₁₄Ga₅ oxide", "family": "optical oxide films and glasses", "design": {"base": "Ti", "second": "Nb", "second_percent": 14, "third": "Ba", "third_percent": 25, "fourth": "Ga", "fourth_percent": 5}, "nominal_atomic_percent": {"Ba": 8.94, "Ga": 1.79, "Nb": 5.01, "O": 64.22, "Ti": 20.04}, "method": "One cell of this glass, which learned potentials quenched from the melt and DFT then relaxed. One cell's values scatter about the glass's. Springs kept the hot anions from pairing. So fast a quench leaves more disorder than a real glass has, and the composition may really crystallise or unmix. VASP then calculated the cells in r²SCAN+rVV10 at one k-point, without spin. A cell counts as relaxed if no force is over 0.15 eV/Å. A learned potential proposes how the ions follow a strain or a field, and directions in which it slides are pinned. That can leave one cell's modulus a fifth too high. The moduli are Voigt's averages, an upper bound. Neighbours are counted within 1.32 times the cation's usual distance to its three nearest anions, and their means are over the cations. The mean bond length averages each kind of bond's median. The formation energy is from the elements' crystals and molecules, whose runs had their own cutoff and k-meshes, with no correction. The electrons' responses are plain r²SCAN's. The spectrum is of independent electrons on a finer mesh, with the empty bands raised by HSE06's shift. Tauc's line is fitted where α is 30,000 to 200,000 per cm, and no gap is given where it ends well below the cells' lowest transitions. The index is at 633 nm, from ε∞ in a finite field, with that spectrum's dispersion.", "check_against_measurements": {"summary": "Against measurements on dense films and bulk glasses of oxides and oxynitrides, this method's mean error, and its root-mean-square error in a change, were: density 1% low and 5% (45 cases); Young's modulus 18% low and 21% (29 cases); index 1% high and 3% (34 cases); dielectric constant κ 3% low and 37% (76 cases); Tauc gap 13% low and 23% (31 cases, and 1 with no value). Over amorphous materials of all sorts, they were 1% high and 2% for 50 bond lengths, and 1% high and 13% for 53 coordination numbers. No formation energy or thermal conductivity was compared.", "properties": {"density": {"bar": "met", "least_change_taken_as_resolved": "12%"}, "Young's modulus": {"bar": "missed, with an error in a change of 21% (23% among films), against a bar of 11% and 64% for predicting no change", "least_change_taken_as_resolved": "26%"}, "refractive index": {"bar": "missed, with an error in a change of 4.1% among films, against a bar of 3.5% and 19% for predicting no change", "least_change_taken_as_resolved": "7%"}, "dielectric constant κ": {"bar": "missed, with an error in a change of 37% (45% among films), against a bar of 15% and 90% for predicting no change", "least_change_taken_as_resolved": "57%"}, "Tauc gap": {"bar": "missed, with an error in a change of 23%, against a bar of 9% and 39% for predicting no change", "least_change_taken_as_resolved": "26%"}, "mean bond length": {"bar": "missed, with an error in a change of 2.7% among films, against a bar of 2% and 22% for predicting no change", "least_change_taken_as_resolved": "4%"}, "mean coordination number": {"bar": "missed, with an error in a change of 13% (15% among films), against a bar of 10% and 69% for predicting no change", "least_change_taken_as_resolved": "17%"}}}, "atoms_in_the_cell": {"Ba": 9, "Ga": 3, "Nb": 5, "O": 66, "Ti": 20}, "density_g_per_cm3": 4.443, "youngs_modulus_gpa": 77.869, "mean_coordination": 6.054, "mean_bond_length_angstrom": 2.219, "formation_energy_ev_per_atom": -3.216, "static_dielectric_constant": 18.507, "refractive_index": 2.078, "tauc_gap_ev": 4.506, "bulk_modulus_gpa": 71.448, "shear_modulus_gpa": 29.532, "electronic_dielectric_constant": 4.13, "hse06_gap_between_levels_at_gamma_ev": 4.504, "failures": [], "structure_from_the_learned_potential": {"cubic_cell_side_angstrom": 11.381, "positions_angstrom": {"Ba": [[10.99, 5.147, 6.129], [5.424, 11.296, 7.744], [8.494, 3.4, 3.282], [4.455, 4.993, 3.391], [8.871, 9.243, 6.602], [6.705, 0.323, 0.574], [3.425, 8.832, 1.711], [10.502, 10.889, 2.301], [1.281, 10.538, 7.544]], "Ga": [[3.79, 3.135, 10.229], [6.196, 3.886, 8.329], [3.212, 8.061, 5.876]], "Nb": [[6.024, 8.796, 4.143], [0.522, 2.886, 8.728], [3.34, 8.101, 9.1], [10.33, 6.45, 0.551], [3.271, 1.864, 5.465]], "O": [[5.279, 1.748, 2.539], [1.192, 6.41, 4.278], [9.341, 2.452, 6.061], [6.71, 10.316, 5.196], [6.87, 2.364, 7.594], [8.852, 6.015, 4.594], [10.357, 9.755, 8.967], [2.519, 4.499, 10.585], [3.689, 9.006, 7.364], [9.761, 7.992, 10.989], [4.201, 8.834, 4.53], [0.369, 5.086, 0.958], [5.269, 3.757, 11.219], [6.521, 5.213, 1.845], [7.468, 10.067, 9.62], [6.676, 7.536, 5.455], [1.191, 9.327, 2.898], [2.932, 2.303, 0.647], [7.787, 8.326, 3.046], [2.11, 3.869, 3.077], [3.615, 3.65, 5.836], [1.471, 8.614, 5.697], [8.16, 3.308, 0.522], [4.557, 1.308, 10.008], [7.518, 4.391, 9.547], [1.403, 8.409, 8.931], [0.443, 1.883, 1.84], [3.888, 11.259, 0.94], [1.122, 2.225, 5.359], [3.641, 6.286, 5.754], [7.747, 0.848, 3.188], [10.193, 8.493, 4.431], [9.289, 11.116, 0.005], [10.419, 6.834, 8.342], [8.63, 0.228, 7.681], [2.672, 1.231, 3.614], [5.779, 5.315, 7.161], [6.732, 6.515, 11.096], [3.252, 10.22, 9.692], [10.537, 1.555, 3.88], [6.69, 8.809, 0.575], [5.444, 7.455, 2.685], [6.645, 4.515, 4.743], [1.366, 4.143, 7.771], [8.652, 1.644, 9.729], [4.378, 3.742, 8.556], [11.062, 2.819, 10.652], [9.591, 5.273, 10.586], [3.162, 7.394, 10.893], [11.073, 4.17, 3.574], [3.07, 0.911, 6.966], [2.01, 1.987, 9.651], [10.959, 7.049, 2.419], [8.467, 5.301, 7.109], [3.307, 6.401, 8.338], [8.707, 6.415, 1.678], [5.7, 10.339, 2.863], [5.251, 8.441, 9.467], [0.578, 7.047, 10.887], [10.749, 10.947, 5.75], [1.27, 0.205, 11.32], [2.53, 6.188, 1.831], [5.043, 1.22, 5.178], [9.942, 3.569, 8.522], [11.351, 1.486, 7.675], [7.843, 7.365, 8.811]], "Ti": [[0.629, 8.224, 4.119], [6.245, 0.364, 3.911], [6.842, 8.295, 10.173], [8.64, 2.02, 7.717], [7.18, 5.744, 5.799], [3.653, 1.337, 2.056], [1.096, 1.943, 0.195], [6.88, 7.19, 1.545], [10.78, 1.298, 5.678], [6.737, 4.623, 0.143], [9.213, 3.263, 10.402], [9.06, 10.977, 9.663], [0.734, 2.632, 3.524], [3.147, 0.314, 10.614], [3.893, 5.106, 7.126], [2.049, 5.945, 0.06], [11.055, 8.083, 9.506], [8.787, 5.877, 8.8], [1.032, 5.367, 2.774], [9.251, 7.242, 3.39]]}}, "structure_relaxed_by_dft": {"cubic_cell_side_angstrom": 11.361, "positions_angstrom": {"Ba": [[11.072, 5.229, 6.124], [5.38, 11.088, 7.748], [8.487, 3.385, 3.224], [4.469, 4.947, 3.426], [8.88, 9.133, 6.593], [6.618, 0.187, 0.587], [3.363, 8.767, 1.694], [10.322, 10.922, 2.399], [1.284, 10.64, 7.636]], "Ga": [[3.739, 3.083, 10.223], [6.121, 3.892, 8.307], [3.072, 7.977, 5.86]], "Nb": [[5.937, 8.694, 4.148], [0.78, 3.191, 8.768], [3.355, 8.089, 9.077], [10.305, 6.499, 0.593], [3.33, 1.81, 5.451]], "O": [[5.296, 1.714, 2.499], [1.223, 6.473, 4.193], [9.3, 2.483, 6.21], [6.686, 10.196, 5.166], [6.594, 2.28, 7.562], [8.905, 6.135, 4.671], [10.316, 9.842, 8.965], [2.25, 4.388, 10.39], [3.611, 8.959, 7.318], [9.78, 8.072, 11.029], [4.099, 8.7, 4.494], [0.308, 5.09, 0.966], [5.248, 3.808, 11.107], [6.541, 5.105, 1.803], [7.451, 10.039, 9.698], [6.571, 7.463, 5.472], [1.176, 9.412, 2.903], [2.933, 2.304, 0.669], [7.677, 8.274, 3.06], [2.112, 3.863, 3.102], [3.762, 3.576, 5.749], [1.332, 8.613, 5.723], [8.218, 3.228, 0.404], [4.62, 1.271, 10.051], [7.577, 4.327, 9.422], [1.401, 8.474, 8.981], [0.495, 1.768, 1.881], [3.858, 11.19, 0.953], [1.197, 2.256, 5.354], [3.45, 6.182, 5.774], [7.775, 0.76, 3.164], [10.13, 8.675, 4.307], [9.236, 11.26, 11.34], [10.422, 6.969, 8.293], [8.223, 0.041, 7.59], [2.692, 1.201, 3.618], [5.707, 5.272, 7.113], [6.727, 6.451, 11.055], [3.333, 10.181, 9.662], [10.516, 1.618, 3.984], [6.672, 8.731, 0.583], [5.387, 7.364, 2.651], [6.721, 4.496, 4.712], [1.765, 4.24, 7.586], [8.876, 1.733, 9.391], [4.309, 3.751, 8.568], [11.066, 2.736, 10.648], [9.455, 5.327, 10.665], [3.142, 7.31, 10.859], [11.064, 4.179, 3.565], [3.123, 0.902, 6.982], [2.105, 1.941, 9.661], [10.926, 7.101, 2.418], [8.505, 5.277, 7.093], [3.293, 6.411, 8.33], [8.676, 6.406, 1.723], [5.63, 10.269, 2.861], [5.275, 8.39, 9.406], [0.554, 7.01, 10.843], [10.686, 11.083, 5.98], [1.277, 0.132, 11.242], [2.535, 6.084, 1.743], [5.073, 1.104, 5.144], [10.436, 4.137, 8.677], [0.162, 1.817, 7.717], [7.877, 7.333, 8.804]], "Ti": [[0.586, 8.278, 4.074], [6.263, 0.267, 3.908], [6.86, 8.246, 10.149], [8.309, 1.796, 7.589], [7.114, 5.691, 5.876], [3.659, 1.303, 2.06], [1.089, 1.851, 0.2], [6.839, 7.105, 1.54], [10.81, 1.435, 5.801], [6.769, 4.576, 0.08], [9.33, 3.333, 10.331], [9.018, 11.018, 9.637], [0.757, 2.612, 3.537], [3.18, 0.295, 10.588], [3.653, 4.981, 7.144], [1.999, 5.896, 11.351], [11.043, 8.155, 9.513], [8.871, 5.854, 8.764], [1.039, 5.349, 2.758], [9.21, 7.29, 3.396]]}}, "run_times": ["melt and quench on the learned potential PET-MAD-S 1.6 (with VASP's single points, to correct its pressure), 6 runs (98 to 103 atoms): 7,262 to 10,063 s each on 4 vCPUs (AMD EPYC, Intel Xeon).", "r²SCAN+rVV10 relaxation in VASP, 6 runs (98 to 103 atoms): 616 to 18,649 s each on 16 vCPUs (AMD EPYC, Intel Xeon).", "r²SCAN response to a field in VASP, 3 runs (98 to 103 atoms): 1,390 to 5,166 s each on 16 vCPUs (AMD EPYC, Intel Xeon).", "r²SCAN+rVV10 force constants in VASP, 3 runs (98 to 103 atoms): 1,656 to 2,488 s each on 16 vCPUs (AMD EPYC).", "r²SCAN+rVV10 elastic constants in VASP, 5 runs (98 to 103 atoms): 2,568 to 5,555 s each on 16 vCPUs (AMD EPYC).", "HSE06 levels in VASP, 3 runs (98 to 103 atoms): 284 to 473 s each on 16 vCPUs (AMD EPYC, Intel Xeon).", "r²SCAN optical spectrum in VASP, 3 runs (98 to 103 atoms): 991 to 1,329 s each on 16 vCPUs (AMD EPYC)."]}